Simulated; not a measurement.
{"formula": "Na3Tl3AgCl8", "space_group": "C2/m", "property": "Bader charges", "method": {"name": "r²SCAN+rVV10, with Bader's analysis of the density", "program": "our DFT code", "known_error": "In our tests on over 100 crystals, our DFT code's and VASP's mean charges of an element differed by 0.01 e in the median, and by about 0.3 e at most, in perchlorates, where our DFT code's match a calculation with all the electrons."}, "notes": ["Sites are numbered by element in the order of the structure's list, and are given only where an element's atoms differ by 0.05 e or more.", "A Bader charge is not an oxidation state: in a salt it's usually smaller, and in an alloy it also counts how the atoms share the space.", "Our own script averages the atoms' charges, and gives any maximum of the density on a bond between two like atoms of a non-metal or metalloid to those atoms.", "The values leave out spin–orbit coupling.", "The remaining notes are on the crystal's structure and ground state.", "Without a U, the gap in r²SCAN+rVV10 of a compound with moments on an open d shell can be several times too narrow.", "r²SCAN+rVV10 can choose the wrong magnetic order, or give one to a crystal that really has none."], "caution": "The crystal's structure or ground state is in some doubt; see the notes after the results.", "structure": {"cell": {"a": 13.766, "b": 8.075, "c": 8.687, "beta": 121.9}, "sites": [["Na", "2a", 0, 0, 0], ["Na", "4e", 0.25, 0.25, 0], ["Tl", "2d", 0, 0.5, 0.5], ["Tl", "4f", 0.25, 0.25, 0.5], ["Ag", "2b", 0, 0.5, 0], ["Cl", "4i", 0.2361, 0, 0.2082], ["Cl", "4i", 0.29, 0, 0.8139], ["Cl", "8j", 0.0134, 0.2555, 0.7943]], "relaxed_in": "r²SCAN+rVV10", "starting_structure": "a calculated one from the Alexandria database"}, "values": {"mean_charges_e": {"Na": 0.88, "Tl": 0.73, "Ag": 0.86, "Cl": -0.71}, "charges_of_unlike_sites_e": {"Cl1": -0.8, "Cl2": -0.61, "Cl3": -0.72}, "mean_basin_volumes_Å3": {"Na": 9.1, "Tl": 31.1, "Ag": 16.9, "Cl": 32.1}}, "ground_state": {"method": "r²SCAN+rVV10", "program": "our DFT code", "energy_above_hull_meV_per_atom": 82, "magnetic_order": "antiferromagnetic"}, "notes_on_the_results": {"notes": ["The basins leave out 4% of the cell, where the density is under 0.001 electrons per bohr³.", "The remaining notes are on the crystal's structure and ground state.", "The ground state's band edges weren't searched for again with spin–orbit coupling, so its gap with that may be too wide."]}, "run_times": {"this_property": ["Our DFT code, r²SCAN+rVV10 single point with Bader charges (30 atoms, 120 k-points, spin-polarised): 3.5 min on 16 vCPUs (Intel Xeon)."]}}